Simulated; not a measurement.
{"formula": "Bi2O3", "space_group": "P6_3mc", "property": "lattice thermal conductivity", "of": {"temperature_K": 300}, "method": {"name": "harmonic phonons by finite displacements in r²SCAN", "program": "Our DFT code for the forces and phonopy 4.13 for the interpolation, with our own scripts for the force constants and sums", "known_error": "In our tests of r²SCAN, 11 of 136 crystals with a measured structure had an imaginary mode, and in 7 crystals whose lowest mode was at 20i to 73i cm⁻¹, VASP's lay within 9 cm⁻¹ of it."}, "notes": ["The vibrations are calculated without spin–orbit coupling, which can shift them with such heavy atoms.", "The remaining notes are on the crystal's structure and ground state.", "A real form can lie above another if it is made at high pressure or temperature. DFT can also misrank two forms, as r²SCAN puts rutile above anatase, and hcp Co above bcc.", "The gap in r²SCAN is typically 20 to 30% too narrow, by our tests.", "With spin–orbit coupling a gap in r²SCAN is usually too narrow, so it needn't be nearer the real one than the gap without."], "caution": "Some of these results are doubtful; see the notes after them.", "values": {"conductivity_W_per_m_K": null}, "structure": {"cell": {"a": 7.692, "c": 5.952}, "sites": [["Bi", "2b", "1/3", "2/3", 0], ["Bi", "6c", 0.1748, 0.8252, 0.504], ["O", "6c", 0.1267, 0.8733, 0.1125], ["O", "6c", 0.4608, 0.5392, 0.7832]], "relaxed_in": "r²SCAN", "starting_structure": "a calculated one from the Materials Project"}, "ground_state": {"method": "r²SCAN", "program": "our DFT code", "energy_above_hull_meV_per_atom": 52, "magnetic_order": "none"}, "notes_on_the_results": {"notes": ["No conductivity was calculated, since the Boltzmann equation needs every phonon to be real.", "There are imaginary modes at 4 of the 4 wavevectors that were calculated. The lowest calculated mode is 79i cm⁻¹ at Γ. It has 64% of its kinetic energy on Bi and 36% on O, and moves the atoms mostly perpendicular to c. O moves furthest. So the crystal would distort at 0 K, unless zero-point motion prevents it. Heat can make such a structure stable, which harmonic phonons can't show.", "The remaining notes are on the crystal's structure and ground state.", "The crystal lies 52 meV per atom above another structure of this formula, a measured one (COD 1526458) in space group P2_1/c."]}, "run_times": {"this_property": ["Our DFT code, r²SCAN single point (20 atoms, 96 k-points): 34 s on 4 vCPUs (AMD EPYC).", "Our DFT code, r²SCAN single point, 55 runs: from 16 s (20 atoms, 96 k-points) to 88 s (40 atoms, 48 k-points) on 16 vCPUs (AMD EPYC), summing to 49 min.", "Our DFT code, r²SCAN DFPT permittivity and Born charges with their ground state (20 atoms, 80 k-points, further k-points of its own for the field's response): 27 s on 16 vCPUs (AMD EPYC).", "phonopy, phonon spectrum and thermal properties from given force constants (20 atoms): 8 s on 4 vCPUs (Intel Xeon).", "phonopy, phonon density of states from given force constants (20 atoms): 2 s on 4 vCPUs (Intel Xeon).", "Together these used 13 vCPU-hours."]}}